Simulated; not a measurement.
{"formula": "Y3Ag4Zn2", "space_group": "Amm2", "property": "electric field gradients and quadrupole couplings", "method": {"name": "r²SCAN", "program": "dft", "known_error": "In our tests on 74 crystals, 83 quadrupole couplings of various elements lay typically 10% from the measured ones, and within 25% four times in five, though small ones can be far off."}, "notes": ["The gradients are for atoms at rest. Vzz is the tensor's principal value of largest size. A coupling is the size of eQVzz/h, for the isotope's tabulated quadrupole moment Q (Stone, IAEA, INDC(NDS)-0833, 2021). A site's number counts its element's sites in the structure's order."], "caution": "Some of these results are doubtful; see the notes after them.", "structure": {"cell": {"a": 3.921, "b": 12.844, "c": 7.569}, "sites": [["Y", "2a", 0, 0, 0], ["Y", "4d", 0, 0.2008, 0.3884], ["Ag", "2a", 0, 0, 0.608], ["Ag", "2b", 0.5, 0, 0.3371], ["Ag", "4e", 0.5, 0.1704, 0.0879], ["Zn", "4e", 0.5, 0.1271, 0.7224]], "relaxed_in": "r²SCAN", "starting_structure": "a guess, made by putting other elements into another crystal's structure, and relaxing or resizing it with learned potentials"}, "values": {"sites": {"Y1": {"Vzz_1e21_V_per_m2": -1.25, "asymmetry": 0.44}, "Y2": {"Vzz_1e21_V_per_m2": -1.99, "asymmetry": 0.33}, "Ag1": {"Vzz_1e21_V_per_m2": 2.56, "asymmetry": 0.42}, "Ag2": {"Vzz_1e21_V_per_m2": -2.55, "asymmetry": 0.91}, "Ag3": {"Vzz_1e21_V_per_m2": 6.9, "asymmetry": 0.37}, "Zn": {"Vzz_1e21_V_per_m2": -0.89, "asymmetry": 0.13, "Vzz_axis": "at 82° to its shortest bond (to Ag)", "isotope": "67Zn", "quadrupole_coupling_size_MHz": 2.62, "highest_NQR_line_MHz": 0.783}}}, "ground_state": {"method": "r²SCAN", "program": "dft", "energy_above_hull_meV_per_atom": 52, "magnetic_order": "none"}, "notes_on_the_results": {"notes": ["Among the atoms of Zn, Vzz lies along 2 different directions.", "At Y1, Y2, Ag1, Ag2 and Ag3, a coarser mesh of k-points may change the gradient by up to a quarter, or by 0.04 × 10²¹ V/m² where it is small.", "Where the asymmetry is near 1, Vzz's sign and axis say little."]}, "run_times": {"this_property": ["r²SCAN single point with electric field gradients, 2 runs (9 atoms): 23 s (960 k-points) and 48 s (2,112 k-points) on 16 vCPUs (AMD EPYC)."]}}